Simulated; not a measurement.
{"formula": "C8N2F4", "space_group": "P2_12_12_1", "property": "spin–orbit splittings at the band edges", "method": {"name": "r²SCAN with spin–orbit coupling", "program": "dft", "known_error": "In our tests on 11 semiconductors with no atom heavier than tellurium, r²SCAN's split-off energies were typically 5% under the measured ones (in Carrier and Wei, arXiv:cond-mat/0403409), while its gaps are usually too narrow, and its spin splittings have had only one test against measurement (Sakano et al., arXiv:1205.3005)."}, "notes": ["The bands, and so the gap, were made self-consistent with spin–orbit coupling, with no atom moved.", "Coordinates of k are in the reciprocal axes of the conventional cell.", "The remaining notes are on the crystal's structure and ground state.", "In a crystal of molecules, the gap in r²SCAN+rVV10 was typically 35 to 45% narrower than by G₀W₀ in our tests."], "structure": {"cell": {"a": 5.485, "b": 10.417, "c": 12.279}, "sites": [["C", "4a", 0.0894, 0.1189, 0.1252], ["C", "4a", 0.0896, 0.0089, 0.0573], ["C", "4a", 0.0945, 0.4187, 0.4309], ["C", "4a", 0.0931, 0.6341, 0.2978], ["C", "4a", 0.2247, 0.0076, 0.4785], ["C", "4a", 0.225, 0.4577, 0.7861], ["C", "4a", 0.2242, 0.565, 0.8527], ["C", "4a", 0.2253, 0.7877, 0.6147], ["N", "4a", 0.0665, 0.0191, 0.4172], ["N", "4a", 0.067, 0.7151, 0.6063], ["F", "4a", 0.0523, 0.4418, 0.7127], ["F", "4a", 0.0502, 0.6518, 0.8429], ["F", "4a", 0.1009, 0.3155, 0.4931], ["F", "4a", 0.0965, 0.7362, 0.234]], "relaxed_in": "r²SCAN+rVV10", "starting_structure": "a measured one from the Crystallography Open Database"}, "values": {"r²SCAN_gap_without_the_coupling_eV": 3.39, "r²SCAN_gap_with_the_coupling_eV": 3.39, "valence_top_at": "zone-boundary point k = (0.5, 0.5, 0)", "conduction_bottom_at": "near k = (0.46, 0, 0)", "valence_spin_splitting_meV": 0, "conduction_spin_splitting_meV": 0}, "ground_state": {"method": "r²SCAN+rVV10", "program": "dft", "energy_above_hull_meV_per_atom": 406, "magnetic_order": "none"}, "notes_on_the_results": {"notes": ["Without the coupling, neither edge is a threefold level that lies clear of the other bands, so no split-off energy is given.", "Spins at the valence edge: the band's two branches lie within 1 meV of each other. At the zone-boundary point k = (0.5, 0.5, 0) the level is fourfold, or nearly, so no one linear coefficient describes it.", "Spins at the conduction edge: the band's two branches lie within 1 meV of each other. The edge lies 0.048 Å⁻¹ from the zone-boundary point k = (0.5, 0, 0), where time reversal makes them meet, and 5.1 meV lower than the band there. That is more than the splitting, so the edge has been moved by something else, and no linear coefficient describes it.", "The remaining notes are on the crystal's structure and ground state.", "Its volume ends 6% smaller than in the measured structure from which it began. The calculation leaves out thermal and zero-point expansion."]}, "run_times": {"this_property": ["r²SCAN single point (56 atoms, 16 k-points): 22 s on 4 vCPUs (Intel Xeon).", "r²SCAN single point (56 atoms, 60 k-points): 43 s on 16 vCPUs (Intel Xeon).", "r²SCAN single point with band energies, 5 runs (56 atoms, 16 k-points): from 21 s (bands at 6 k-points) to 84 s (bands at 53 k-points) on 16 vCPUs (Intel Xeon), summing to 3.4 min.", "r²SCAN+SOC single point with band energies (56 atoms, 16 k-points, with a search for the band edges over many further k-points): 9.7 min on 16 vCPUs (Intel Xeon).", "Together these used 3.7 vCPU-hours."]}}